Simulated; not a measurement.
{"formula": "Ba4BiTe3", "space_group": "Pm-3m", "property": "band gap", "method": {"name": "HSE06, without phonons or spin–orbit coupling", "program": "dft", "known_error": "In our tests HSE06 left no gap in two magnets that are measured to have one of about 1 eV or more."}, "notes": ["The calculation keeps the crystal's symmetry, so it could miss a gap that needs orbitals or charges to order, or atoms to pair.", "The remaining notes are on the crystal's structure and ground state.", "r²SCAN+rVV10 can give a metal moments that are too large, or that the real one lacks, and can choose the wrong order."], "values": {"band_gap_eV": 0.0, "sizes_of_the_largest_moments_within_atomic_spheres_μB": {"Bi": 0.52}}, "structure": {"cell": {"a": 7.045}, "sites": [["Ba", "1a", 0, 0, 0], ["Ba", "3c", 0, 0.5, 0.5], ["Bi", "1b", 0.5, 0.5, 0.5], ["Te", "3d", 0.5, 0, 0]], "relaxed_in": "r²SCAN+rVV10", "starting_structure": "a calculated one from the Alexandria database"}, "ground_state": {"method": "r²SCAN+rVV10", "program": "dft", "energy_above_hull_meV_per_atom": 94, "band_gap_eV": 0.0, "band_gap_with_spin_orbit_eV": 0.0, "magnetic_order": "ferromagnetic"}, "notes_on_the_results": {"notes": ["It isn't counted as a half-metal in HSE06: the majority spin has a gap of 1.72 eV, but the Fermi level lies at or beyond its lower edge.", "The remaining notes are on the crystal's structure and ground state.", "Spin–orbit coupling takes the ground state's largest spin moment from 0.44 to 0.16 μB."]}, "run_times": {"this_property": ["HSE06 single point with band energies (8 atoms, 54 k-points, bands at 3 k-points, spin-polarised): 31 s on 16 vCPUs (AMD EPYC)."]}}